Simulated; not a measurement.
{"formula": "Cs2CePm2Se6", "space_group": "C2/m", "property": "refractive index and optical absorption", "method": {"name": "r²SCAN+rVV10 by independent particles, moved to HSE06's gap, without excitons, local fields, phonons or spin–orbit coupling", "program": "our DFT code", "known_error": "We have no test with 4f electrons held in the core, and in our tests on 54 other crystals with direct gaps over 1.2 eV, it missed the refractive index measured below the gap by 3% on average."}, "notes": ["The 4f electrons of Pm are held in the core, so every transition from or to them is missing, and the real crystal can absorb light below these onsets. r²SCAN+rVV10 misplaces the f levels of Ce, so the transitions from or to them are unreliable.", "The onsets share the error of HSE06's gap. In our three tests on gaps that end in an empty f level, HSE06 without spin–orbit coupling lay 0 to 1.1 eV above the measured optical gap.", "The remaining notes are on the crystal's structure and ground state.", "Pm is calculated as trivalent, with its 4f electrons held in the core, so their moment and levels are left out. Its PAW file is pslibrary's, regenerated with an added f projector that was set by agreement with VASP.", "r²SCAN leaves the 4f electron of trivalent Ce at the Fermi level, which can make an insulator a metal. A partly filled 4f shell has several states in r²SCAN, and a calculation can end in one that is up to 0.1 eV per atom above the lowest.", "The gap in r²SCAN+rVV10 is typically 20 to 30% too narrow, by our tests."], "caution": "The crystal's structure or ground state is in some doubt; see the notes after the results.", "structure": {"cell": {"a": 7.363, "b": 12.731, "c": 8.824, "beta": 106.48}, "sites": [["Cs", "4g", 0, 0.1693, 0], ["Ce", "2c", 0, 0, 0.5], ["Pm", "4h", 0, 0.3335, 0.5], ["Se", "4i", 0.2614, 0, 0.3139], ["Se", "8j", 0.2261, 0.1626, 0.6865]], "relaxed_in": "r²SCAN+rVV10", "starting_structure": "a calculated one from the Alexandria database"}, "values": {"refractive_index_at_long_wavelengths": 2.28, "electronic_permittivity": 5.21, "refractive_index_at_589_nm": 2.57, "refractive_index_at_589_nm_by_polarisation": {"perpendicular to the ab plane": 2.29, "along a": 2.7, "along b": 2.71}, "birefringence_at_long_wavelengths": 0.212, "birefringence_at_589_nm": 0.428, "abbe_number": null, "onset_of_direct_absorption_at_1_per_μm_eV": 2.31, "onset_above_band_gap_eV": 0.18, "onset_of_direct_absorption_at_10_per_μm_eV": 2.58, "direct_absorption_at_589_nm_per_μm": 0, "efficiency_of_an_ideal_solar_cell_0.5_μm_thick_by_direct_absorption_percent": 16.0}, "ground_state": {"method": "r²SCAN+rVV10", "program": "our DFT code", "energy_above_hull_meV_per_atom": 29, "magnetic_order_without_the_4f_moments_of_Pm": "none"}, "notes_on_the_results": {"notes": ["Every transition is moved up by 0.96 eV, which makes the least direct gap 2.15 eV, as in HSE06. The band gap in HSE06 is 2.12 eV, and without phonons nothing is absorbed between the two.", "The transition across r²SCAN+rVV10's least direct gap, at Γ, is forbidden or nearly so: its Kane energy 2|p|²/m is under 0.01 eV. The first transition at that point whose mean Kane energy is 1 eV or more lies 2.38 eV higher.", "Some polarisation reaches 1 per μm at 2.28 eV, and at 2.42 eV all of them do, a spread of 0.14 eV. The first polarisation lies at 3° from a and the last perpendicular to the ab plane, 88° apart.", "Up to 9 eV, the mean ε₂, smoothed by 0.1 eV, has peaks of 3.2 at 2.8 eV, 6.9 at 4.5 eV and 8.0 at 7.3 eV.", "The mean index rises by 0.3843 from 656 to 486 nm, for an Abbe number of 4.1, which doesn't count, since the crystal absorbs at or near those wavelengths.", "Sunlight (AM1.5G) offers 12.0 mA/cm² above the band gap of 2.12 eV, of which a film 500 nm thick on a mirror, with no reflection at its front, absorbs 9.6. With only the radiative loss of a perfect absorber with that gap, a film's efficiency would be 16.0%.", "The remaining notes are on the crystal's structure and ground state.", "Its Ce comes out tetravalent, with no moment, which is doubtful in a compound without N, O, F or Cl: in our tests Ce was trivalent in all 30 such compounds that had a gap and a measured structure, though most of their formulas ask for that. So the real crystal, if it exists, may have moments on Ce, and then a narrower gap or none, whatever the method's usual error."]}, "run_times": {"this_property": ["Our DFT code, HSE06 single point with band energies (11 atoms, 45 k-points, bands at 5 k-points): 3.2 min on 32 vCPUs (Intel Xeon).", "Our DFT code, r²SCAN+rVV10 single point with independent-particle optics (11 atoms, 48 k-points, 164 bands, k·p interpolation between the k-points): 2.9 min on 4 vCPUs (Intel Xeon).", "Our DFT code, r²SCAN+rVV10 single point with independent-particle optics (11 atoms, 48 k-points, 1 k-point for the optics, 41 empty bands): 84 s on 4 vCPUs (Intel Xeon).", "Together these used 2.0 vCPU-hours."]}}